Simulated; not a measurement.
{"fragment": "CH3CH2OH", "formula": "C2H6O", "covered_by": "N(CH3)2*, 5 in the cell, or 4.5 a nm²", "face": "Mo(110)", "about": "Part of a network of reactions for the thermal atomic layer deposition of Mo on itself. The slab was cut from the crystal at rev-vdW-DF2's lattice (a = 3.149 Å), and is 6.7 Å thick, with its lowest 50% of atoms held. In rev-vdW-DF2's tests of this slab with Cl, CO and an adatom, a finer k-mesh than the energies' moved an energy of adsorption by up to 0.03 eV (1.5%), a wider cell (where the site was the same) by 0.02 eV (0.8%), and more held layers by 0.02 eV (0.9%), where the percentages are of those energies' mean size. ", "method": "Plane-wave PAW DFT in our DFT code. rev-vdW-DF2 made the structures and vibrations, from starts that learned potentials proposed, and r²SCAN+rVV10, optB88-vdW and RPBE are single points on those structures. optB88-vdW is close kin to rev-vdW-DF2, so their agreement shows little. RPBE has no dispersion, so it binds large fragments too weakly, to the slab and to each other. A star marks what is adsorbed. Energies are electronic, with no zero-point energy unless they say so. PET-MAD ran with D3 dispersion. The slab is Mo64, with its lowest 32 atoms held, in a cell of 1.12 nm² by 27.5 Å, with a dipole correction. Its k-mesh is 2×2 shifted for structures and 3×3 for energies, which are extrapolated from a Gaussian smearing of 0.2 eV. Each energy had a search for lower electronic states. rev-vdW-DF2's also tested for a magnet, and the other methods have spin only where it found one. In a bond or a structure the slab's atoms are marked (s) and the layer's (l), and z is from the slab's highest atom under the layer alone. Atoms count as bonded within 1.22 times the sum of their covalent radii plus 0.1 Å, and hollows of different stacking aren't told apart. Wavenumbers are with the slab held still, so by the reduced mass the stretch of a bond to one of its atoms is too low, by up to about half where that atom is much the lighter. The layer is held still too, so the stretch of a heavy atom's bond to one of its light atoms can be several times too low. The layer's copies are spectators, and whatever the equation names is added to them. Every structure has that same count, which stay whole on the slab but are arranged anew, and its energy is taken against the layer alone, as its own search arranged it, which needn't be the lowest way. What is added can squeeze the spectators into the rest of a small cell, which can cost more than on a wide face at this coverage. Only a metal atom that is added, bare or in a complex, may bond to spectators, and not if one of its ligands is their like. Any other bond to one counts as another species, and so as another step. Whether such a layer would form, or last at a process's temperature, isn't tested here.", "the_layer_alone_in_rev-vdW-DF2": {"copies_by_their_bonds": {"N to 2 Mo": 3, "H to 1 Mo; N to 2 Mo": 2}}, "known_errors": ["Against 9 binding energies of H, O and small molecules on Ru, Rh and Ir, derived from measurements, the mean absolute error was 0.33 eV (29% of the mean size) in rev-vdW-DF2, 0.49 (43%) in r²SCAN+rVV10, 0.33 (29%) in optB88-vdW and 0.29 (25%) in RPBE. In rev-vdW-DF2, all of them were too strong. RPBE's error is mostly that of NH₃ and two alkanes, which it binds too weakly or not at all. In rev-vdW-DF2, 7 differences between them of over 0.2 eV (0.61 on average) were 25% off, and 100% had the right sign. So rev-vdW-DF2 missed our pass mark (0.2 eV and 25%, with differences under 50% off and 85% right in sign). Trends between faces are barely tested. No measured case had a halogen, a precursor or a large ligand, or was on Mo or a compound.", "That check is of clean faces. Among spectators only two values were checked, water's binding among O on Ru and CO's barrier to burning among O on Rh (with 0.44 of a layer, against the measured 0.5), and the mean absolute error was 0.18 eV (20% of the mean size) in rev-vdW-DF2, 0.33 (37%) in r²SCAN+rVV10, 0.18 (21%) in optB88-vdW and 0.27 (30%) in RPBE. These are too few for a pass.", "A lower arrangement may exist. A fragment that is no step's reactant has seldom had such a start.", "Of 161 random states and tops on covered faces, a search twice as long from another seed found one lower by over 0.1 eV for 29 (18%), by 1.12 eV at most, and only a higher one for 25. It found one for 1 of the 2 that had none.", "In 14 random cases with no spin in the narrower cells, VASP's r²SCAN+rVV10 gave the saddles' heights over their two ends within 0.008 eV of this program's on average (1.0% of their mean size), and 0.04 eV at worst."], "search": "The learned potential PET-MAD relaxed 72 starts, and then 32 changes to the lowest. Some were set aside, as it bonded to a spectator (8 starts). Another learned potential relaxed the lowest again. DFT relaxed 5 of the proposed structures.", "reaction": "CH3CH2OH(g) → CH3CH2OH*", "its_energy_eV": {"covered": {"rev-vdW-DF2": -0.32, "r²SCAN+rVV10": -0.37, "optB88-vdW": -0.46, "RPBE": 0.52, "range": "0.98 eV, 235% of their mean size (0.14 eV without RPBE)", "signs": "differ, but only by RPBE's"}, "clean": {"rev-vdW-DF2": -0.92, "r²SCAN+rVV10": -1.08, "optB88-vdW": -0.96, "RPBE": -0.14}}, "rise_from_the_clean_face_eV": {"rev-vdW-DF2": 0.6, "r²SCAN+rVV10": 0.71, "optB88-vdW": 0.5, "RPBE": 0.66, "range": "0.21 eV, 34% of their mean size (0.21 eV without RPBE)", "signs": "agree"}, "in_rev-vdW-DF2": {"bonded": "no bond to the slab", "bonded_on_the_clean_face": "O to 2 Mo", "bonds_to_the_slab_Å": "none, and the nearest contact is 2.81 Å", "own_bonds_Å": {"C1–H2": 1.1, "C1–H3": 1.1, "C1–H4": 1.1, "C1–C5": 1.51, "C5–H6": 1.11, "C5–H7": 1.11, "C5–O8": 1.43, "O8–H9": 0.99}, "bader_charge_e": -0.11, "bader_charges_e": {"C1": 0.03, "H2": 0.0, "H3": -0.01, "H4": -0.01, "C5": 0.51, "H6": -0.02, "H7": -0.03, "O8": -1.08, "H9": 0.49}, "work_function_eV": {"the_layer_alone": 3.07, "with_it": 3.29}, "wavenumbers_cm-1": "40 58 66 71 108 129 257 417 445 783 873 1022 1071 1133 1240 1261 1351 1400 1429 1443 1464 2854 2880 2940 3006 3009 3238", "to_the_nearest_spectators_Å": ["H7–H(l) 2.09", "H6–H(l) 2.12", "H6–H(l) 2.54"], "structure_Å": "C1 0.00 0.00 5.01; H2 0.60 -0.62 5.70; H3 0.38 1.03 5.06; H4 -1.04 0.00 5.36; C5 0.09 -0.54 3.60; H6 -0.51 0.07 2.89; H7 -0.34 -1.57 3.56; O8 1.46 -0.54 3.19; H9 1.48 -0.66 2.21; H(l) 0.31 -3.49 3.02; H(l) -2.01 1.56 2.80; H(l) -2.59 -0.90 1.80"}, "notes": ["CH3CH2OH* is bound differently on the clean face (O to 2 Mo), so the two faces' values are of unlike states."], "run_times": ["a search for a fragment's layers with the learned potential PET-MAD (136 atoms): 2,316 s on 16 vCPUs (AMD EPYC).", "anneals by molecular dynamics, and relaxations with a learned potential, and not DFT (109 atoms): 113 s on one shared H100.", "relaxations with a learned potential, and not DFT, 2 runs (109 to 118 atoms): 2 s each on one shared H100.", "rev-vdW-DF2 relaxation of a slab in our DFT code, 10 runs (109 to 118 atoms): 74 to 710 s each on 16 vCPUs (AMD EPYC, Intel Xeon).", "rev-vdW-DF2 single point on a slab in our DFT code, with a search for lower electronic states, 5 runs (109 to 118 atoms): 34 to 1,499 s each on 16 vCPUs (AMD EPYC, Intel Xeon).", "a search for a fragment's poses with the learned potential PET-MAD (73 atoms): 307 s on 16 vCPUs (AMD EPYC).", "a search for a fragment's poses among spectators with the learned potential PET-MAD (118 atoms): 540 s on 16 vCPUs (Intel Xeon).", "r²SCAN+rVV10 single point on a slab in our DFT code, with a search for lower electronic states, 2 runs (109 to 118 atoms): 185 to 282 s each on 16 vCPUs (AMD EPYC).", "optB88-vdW single point on a slab in our DFT code, with a search for lower electronic states, 2 runs (109 to 118 atoms): 78 to 248 s each on 16 vCPUs (AMD EPYC, Intel Xeon).", "RPBE single point on a slab in our DFT code, with a search for lower electronic states, 2 runs (109 to 118 atoms): 49 to 77 s each on 16 vCPUs (AMD EPYC).", "rev-vdW-DF2 force constants of an adsorbate by finite differences in our DFT code, 2 runs (118 atoms): 561 to 1,104 s each on 16 vCPUs (AMD EPYC, Intel Xeon)."]}